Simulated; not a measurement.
{"formula": "MgCl2·2H2O", "space_group": "C2/m", "property": "phonon spectrum", "method": {"name": "harmonic phonons by finite displacements in r²SCAN+rVV10", "program": "The DFT code for the forces and phonopy 4.13 for the interpolation, with our own scripts for the force constants and sums", "known_error": "In our tests of r²SCAN on insulators without moments, the highest optical frequency at Γ, without any longitudinal shift, was typically 1.3% from the measured one (91 crystals) and the entropy at 298 K 1.2% (62), with nine in ten within about 6 and 4%, but one soft polar mode was 30% too low."}, "notes": ["The force constants are from frozen waves at 14 distinct wavevectors, on a superlattice that is at least 14 Å across.", "The LO–TO splitting is from Born charges and ε∞ found by perturbation theory with r²SCAN.", "The optical frequencies at Γ are without the shift of the longitudinal modes.", "The sums over the modes are given whether or not the crystal survives to each temperature, and leave out anharmonicity and thermal expansion.", "An instability between the calculated wavevectors could be missed, as could a weak one to a uniform strain.", "The Debye temperature is that of a Debye spectrum with the same mean frequency, and can lie far from the usual one, which rests on the sound waves.", "The dispersion's lines are in the reciprocal axes of the conventional cell, and run from Γ up to the wave that doubles the primitive cell. A point with * is interpolated, which is least sure for the lowest branches, and can make a real mode imaginary. At ζ = 0 the longitudinal modes have their shift for that direction.", "Wavevectors q are in the reciprocal axes of the conventional cell.", "The remaining notes are on the crystal's structure and ground state.", "The gap in r²SCAN+rVV10 is typically 20 to 30% too narrow, by our tests."], "values": {"has_imaginary_modes": false, "highest_frequency_cm-1": 3662, "optical_frequencies_at_gamma_cm-1": [34, 145, 149, 158, 203, 204, 208, 211, 231, 278, 381, 389, 422, 456, 531, 551, 601, 622, 1621, 1650, 3536, 3540, 3571, 3598], "highest_longitudinal_frequency_at_gamma_cm-1": 3662, "frequencies_at_zone_boundary_cm-1": {"q = (1, 0, 1/2)": [41, 86, 98, 118, 154, 159, 162, 175, 200, 210, 221, 256, 298, 339, 367, 448, 474, 527, 561, 610, 636, 1620, 1648, 3537, 3555, 3572, 3600], "q = (1/2, 1/2, 0)": [43, 49, 86, 130, 134, 158, 159, 171, 185, 204, 231, 233, 319, 367, 384, 444, 498, 521, 533, 596, 629, 1632, 1648, 3542, 3551, 3571, 3630], "q = (1, 0, 0)": [55, 109, 110, 141, 143, 149, 163, 167, 174, 187, 223, 231, 295, 355, 357, 462, 490, 515, 539, 564, 626, 1633, 1658, 3544, 3570, 3583, 3606], "q = (1/2, 1/2, 1/2)": [78, 97, 105, 137, 154, 159, 160, 185, 189, 209, 226, 241, 304, 362, 382, 390, 486, 552, 552, 602, 611, 1627, 1641, 3538, 3557, 3571, 3598], "q = (0, 0, 1/2)": [93, 107, 109, 146, 147, 165, 168, 174, 189, 208, 223, 235, 313, 342, 364, 471, 491, 496, 556, 583, 623, 1629, 1638, 3537, 3554, 3571, 3609]}, "dispersion_cm-1": {"(ζ, 0, 0)": {"ζ = 0": [0, 0, 0, 34, 145, 149, 163, 203, 208, 209, 211, 237, 334, 381, 422, 456, 459, 531, 551, 601, 636, 1621, 1650, 3536, 3540, 3571, 3642], "ζ = 1/2": [48, 70, 91, 94, 138, 151, 162, 178, 190, 200, 228, 236, 323, 368, 382, 460, 497, 523, 530, 585, 634, 1626, 1651, 3539, 3551, 3571, 3633], "ζ = 1": [55, 109, 110, 141, 143, 149, 163, 167, 174, 187, 223, 231, 295, 355, 357, 462, 490, 515, 539, 564, 626, 1633, 1658, 3544, 3570, 3583, 3606]}, "(0, ζ, 0)": {"ζ = 0": [0, 0, 0, 34, 145, 149, 158, 204, 208, 211, 231, 245, 278, 381, 389, 422, 463, 538, 551, 601, 622, 1646, 1650, 3540, 3571, 3583, 3598], "ζ = 1/2": [38, 66, 76, 96, 145, 153, 157, 195, 196, 202, 226, 231, 285, 369, 369, 443, 475, 528, 545, 591, 618, 1638, 1656, 3542, 3570, 3583, 3602], "ζ = 1": [55, 109, 110, 141, 143, 149, 163, 167, 174, 187, 223, 231, 295, 355, 357, 462, 490, 515, 539, 564, 626, 1633, 1658, 3544, 3570, 3583, 3606]}, "(0, 0, ζ)": {"ζ = 0": [0, 0, 0, 34, 145, 149, 165, 203, 207, 208, 211, 264, 301, 381, 422, 443, 456, 531, 551, 601, 654, 1621, 1650, 3536, 3540, 3571, 3630], "ζ = 1/4*": [61, 64, 76, 111, 151, 161, 179, 190, 192, 198, 223, 243, 308, 371, 373, 448, 486, 528, 542, 593, 634, 1624, 1644, 3536, 3546, 3572, 3617], "ζ = 1/2": [93, 107, 109, 146, 147, 165, 168, 174, 189, 208, 223, 235, 313, 342, 364, 471, 491, 496, 556, 583, 623, 1629, 1638, 3537, 3554, 3571, 3609]}}, "density_of_states": {"bin_width_cm-1": 200, "percent_of_modes": [34, 22, 17, 5, 0, 0, 0, 0, 7, 0, 0, 0, 0, 0, 0, 0, 0, 12, 3]}, "mean_frequency_cm-1": 877, "mean_frequency_by_element_cm-1": {"Mg": 270, "O": 392, "H": 1628, "Cl": 164}, "debye_temperature_of_the_mean_frequency_K": 1682, "widest_gap_cm-1": 1877, "branch_groups": [{"branches": 21, "range_cm-1": [0, 654], "kinetic_energy_percent": {"H": 30, "Cl": 29, "O": 27, "Mg": 14}}, {"branches": 2, "range_cm-1": [1620, 1658], "kinetic_energy_percent": {"H": 92}}, {"branches": 3, "range_cm-1": [3535, 3583], "kinetic_energy_percent": {"H": 95}}, {"branches": 1, "range_cm-1": [3597, 3662], "kinetic_energy_percent": {"H": 93}}], "zero_point_energy_meV_per_atom": 163.1, "vibrational_free_energy_meV_per_atom": {"50 K": 163, "100 K": 161, "200 K": 151, "298 K": 135, "600 K": 55, "1000 K": -96}, "vibrational_entropy_J_per_K_mol_atoms": {"50 K": 1.6, "100 K": 5.4, "200 K": 12.9, "298 K": 18.8, "600 K": 31.1, "1000 K": 41.3}, "isochoric_heat_capacity_J_per_K_mol_atoms": {"50 K": 3.3, "100 K": 8.0, "200 K": 13.4, "298 K": 16.0, "600 K": 19.0, "1000 K": 20.8}, "isochoric_specific_heat_at_298_K_J_per_g_K": 1.1, "mean_on_site_force_constant_N_per_m": {"Mg": 133, "O": 589, "H": 270, "Cl": 66}, "rms_displacement_along_one_axis_at_298_K_Å": {"Mg": 0.124, "O": 0.165, "H": 0.211, "Cl": 0.135}, "rms_displacement_along_one_axis_at_0_K_Å": {"Mg": 0.061, "O": 0.08, "H": 0.158, "Cl": 0.061}, "rms_displacement_by_axis_at_298_K_Å": {"Mg": {"a": 0.138, "b": 0.117, "c": 0.119}, "O": {"a": 0.19, "b": 0.117, "c": 0.187}, "H": {"a": 0.233, "b": 0.175, "c": 0.231}, "Cl": {"a": 0.129, "b": 0.151, "c": 0.125}}}, "measured": ["Measured: heat capacity 38.05 cal/(mol K) for MgCl2(H2O)2 (298 K).", "Measured: standard entropy 43 cal/(mol K) for MgCl2(H2O)2 (298 K)."], "structure": {"cell": {"a": 7.2, "b": 8.464, "c": 3.627, "beta": 98.17}, "sites": [["Mg", "2a", 0, 0, 0], ["O", "4g", 0, 0.2385, 0], ["H", "8j", 0.0836, 0.3072, 0.1628], ["Cl", "4i", 0.2451, 0, 0.5536]], "relaxed_in": "r²SCAN+rVV10", "starting_structure": "a measured one from the Crystallography Open Database"}, "ground_state": {"method": "r²SCAN+rVV10", "program": "dft", "energy_above_hull_meV_per_atom": 0, "magnetic_order": "none"}, "notes_on_the_results": {"notes": ["The zone's boundary is listed only where a wave doubles the cell. The softest mode there has 52% of its kinetic energy on Cl and 45% on O. O moves furthest."]}, "run_times": {"this_property": ["r²SCAN+rVV10 single point, 76 runs: from 6 s (9 atoms, 96 k-points) to 23 s (18 atoms, 48 k-points) on 4 vCPUs (AMD EPYC), summing to 17 min.", "r²SCAN+rVV10 single point, 88 runs (36 atoms, 24 k-points): 6 to 13 s each on 16 vCPUs, summing to 14 min.", "r²SCAN DFPT permittivity and Born charges with their ground state (9 atoms, 96 k-points, further k-points of its own for the field's response): 6 s on 16 vCPUs (AMD EPYC).", "phonopy, phonon spectrum and thermal properties from given force constants (9 atoms): 3 s on 4 vCPUs (Intel Xeon).", "phonopy, phonon density of states from given force constants (9 atoms): 2 s on 4 vCPUs (Intel Xeon).", "phonopy, phonon dispersion from given force constants (9 atoms): 1 s on 4 vCPUs (Intel Xeon).", "Together these used 5.0 vCPU-hours."]}}